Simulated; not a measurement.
{"formula": "Zr4SnC2Bi", "space_group": "P-6m2", "property": "plasma frequency and Fermi velocity", "method": {"name": "r²SCAN", "program": "The DFT code and BoltzTraP2 26.3.1", "known_error": "In our tests on 28 metals, its plasma frequencies missed the measured ones by 13% in the median and were mostly too high, most of all in the magnets Fe and FeSn, at 1.7 and 2.6 times the measured."}, "notes": ["BoltzTraP2 interpolated the bands from 300 irreducible k-points. The sums over the Fermi surface are at 300 K, without spin–orbit coupling. The plasma frequency is Drude's, unscreened. All electrons are taken to have one mean free path λ, which isn't calculated. Correlations that make electrons heavier are left out."], "structure": {"cell": {"a": 3.422, "c": 14.567}, "sites": [["Zr", "2g", 0, 0, 0.3328], ["Zr", "2h", "1/3", "2/3", 0.1652], ["Sn", "1a", 0, 0, 0], ["C", "2i", "2/3", "1/3", 0.2496], ["Bi", "1d", "1/3", "2/3", 0.5]], "relaxed_in": "r²SCAN", "starting_structure": "a calculated one from the Open Quantum Materials Database"}, "values": {"plasma_frequency_eV": 5.08, "rms_fermi_velocity_1e5_m_per_s": 6.46, "resistivity_times_mean_free_path_1e-16_ohm_m2": 12.8, "lowest_plasma_frequency_eV": 2.41, "highest_plasma_frequency_eV": 5.98, "resistivity_times_mean_free_path_along_best_axis_1e-16_ohm_m2": 9.36, "resistivity_times_mean_free_path_along_worst_axis_1e-16_ohm_m2": 49.3}, "ground_state": {"method": "r²SCAN", "program": "dft", "energy_above_hull_meV_per_atom": 22, "magnetic_order": "none"}, "notes_on_the_results": {"notes": ["The plasma frequency is 5.98 eV in the ab plane and 2.41 along c, with a root mean square of 5.08. On their own k-mesh, these sums have 0.44 states per eV and atom at the Fermi level.", "The resistivity times λ is 9.36 × 10⁻¹⁶ Ω m² in the ab plane and 49.3 along c, with a harmonic mean of 12.8."]}, "run_times": {"this_property": ["r²SCAN single point with band energies, 2 runs (8 atoms, 432 k-points): 23 s (bands at 72 k-points) and 25 s (bands at 120 k-points) on 4 vCPUs (AMD EPYC).", "r²SCAN single point with band energies, 3 runs (8 atoms, 432 k-points): from 12 s to 18 s (both of those: bands at 320 k-points) on 16 vCPUs (AMD EPYC), summing to 43 s.", "BoltzTraP2, band interpolation and Boltzmann transport, 3 runs (8 atoms, 8 bands): from 5 s (120 irreducible k-points) to 7 s (300 irreducible k-points) on 4 vCPUs (AMD EPYC), summing to 18 s.", "Together these used 16 vCPU-minutes."]}}